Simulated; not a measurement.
{"formula": "Hg2SnSiP4", "space_group": "I-4", "property": "surface energy and band edges", "of": {"face": "(1 1 0)", "termination": "half a plane of HgSn, with P at 0.19 Å beneath it as cut"}, "method": {"name": "r²SCAN on a slab", "program": "dft"}, "notes": ["The cut leaves half of one plane on each side, and a face that ends in a whole plane can have very different values.", "The cut breaks 8.8 Hg–P (2.55 to 2.58 Å) and 4.4 Sn–P (2.52 Å) bonds per nm², for the two new faces together.", "The slab is bare and stoichiometric. A learned potential (PET-OMat) chose its cut and starting positions, from which r²SCAN relaxed it, with its middle held.", "The values leave out spin–orbit coupling."], "caution": "Some of these results are doubtful; see the notes after them.", "values": {"surface_energy_J_per_m2": null, "ionisation_energy_eV": null, "electron_affinity_eV": null}, "structure": {"cell": {"a": 5.782, "c": 11.119}, "sites": [["Hg", "2a", 0, 0, 0], ["Hg", "2c", 0, 0.5, 0.25], ["Sn", "2b", 0, 0, 0.5], ["Si", "2d", 0, 0.5, 0.75], ["P", "8g", 0.225, 0.2711, 0.6338]], "relaxed_in": "r²SCAN", "starting_structure": "a calculated one from the Open Quantum Materials Database", "slab": {"atoms": 80, "thickness_A": 20.4, "surface_cell": {"a": 8.18, "b": 11.12, "gamma": 90.0}}}, "ground_state": {"method": "r²SCAN", "program": "dft", "energy_above_hull_meV_per_atom": 16, "magnetic_order": "none"}, "notes_on_the_results": {"notes": ["More than 3.5 Å below the face, neighbouring atoms move 0.6 Å against each other as the slab relaxes, so it may no longer be a piece of this crystal. So its figures are unreliable, and none is given as a value.", "The remaining notes are on the crystal's structure and ground state.", "Without spin–orbit coupling, a narrow gap in r²SCAN of a compound of Sb, Te, Hg or Tl can be too wide as well as too narrow."], "on_the_method": {"known_error": "None applies, since it gives no value."}}, "run_times": {"this_property": ["The learned potential PET-OMat, first guess at the structure, which DFT may not use (8 atoms): 9 s on 4 vCPUs (AMD EPYC).", "The learned potential PET-OMat, screening and relaxations of candidate slabs, 4 runs (at most 128 atoms): from 65 s (1 face) to 5.5 min (14 faces) on 16 vCPUs (AMD EPYC), summing to 9.5 min.", "r²SCAN single point, 32 runs: from 17 s (16 atoms, 105 k-points) to 5.5 min (112 atoms, 24 k-points, cell with vacuum) on 16 vCPUs (AMD EPYC), summing to 37 min.", "r²SCAN single point, 5 runs: from 14 s (8 atoms, 225 k-points) to 29 s (8 atoms, 210 k-points) on 4 vCPUs (AMD EPYC), summing to 1.9 min.", "r²SCAN relaxation in a fixed cell, 8 runs (cell with vacuum): from 29 s (24 atoms, 16 k-points, 6 steps) to 2.6 min (80 atoms, 6 k-points, 12 steps) on 16 vCPUs (AMD EPYC), summing to 12 min.", "r²SCAN single point with band energies, 4 runs (cell with vacuum): from 73 s (40 atoms, 25 k-points, bands at 20 k-points) to 2.4 min (80 atoms, 12 k-points, bands at 14 k-points) on 16 vCPUs (AMD EPYC), summing to 8.0 min.", "r²SCAN single point with band energies, 2 runs (8 atoms, bands at 1 k-point): 8 s (75 k-points) and 9 s (5×5×5 k-mesh) on 4 vCPUs (AMD EPYC).", "HSE06 single point with band energies (8 atoms, 75 k-points, bands at 2 k-points): 27 s on 16 vCPUs (AMD EPYC).", "HSE06 single point, 3 runs (cell with vacuum): from 54 s (24 atoms, 9 k-points) to 3.2 min (48 atoms, 6 k-points) on 16 vCPUs (AMD EPYC), summing to 6.3 min.", "Together these used 20 vCPU-hours.", "These runs were for 8 cuts of its faces together."]}}